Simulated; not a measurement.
{"formula": "Sc5Mg2Pd2Ga", "space_group": "P4/mbm", "property": "orbital make-up of the electronic states", "method": {"name": "r²SCAN, with Löwdin's projections of the states", "program": "our DFT code", "known_error": "In our tests on 61 crystals, our DFT code and VASP agreed within 0.05 eV on a centre and 1 point on a share nine times in ten, but another choice of orbitals often changes a share by 10 to 60% of itself, and typically moves a centre by 0.1 eV, or by 0.3 for an early metal's d and 0.7 for a metal's p."}, "notes": ["Our DFT code projects the states on free atoms' orbitals, made orthogonal by Löwdin's method, and our own script averages over energy, so counts and shares are approximate.", "A shell's centre is the mean energy of the middle 80% of its filled states, over all its element's atoms, and its marks are the means around their 10% and 90% points. Its count includes its share of the bonds, so a formally empty shell has one too.", "Energies are from the Fermi level, and states are counted down to −12 eV, or −17 for Sc 3d, Ga 4s and Ga 4p. A shell may have gaps between its marks, so its centre is a mean and needn't be a level. Weight in a distant band can pull a mark far out, and the centre too.", "Densities of states are of both spins, and are converged to about 5%, except beside narrow peaks and in dips. Those at the Fermi level are averaged over about 0.1 eV, so beside a steep edge they take in its tail.", "The rest of the states lies in shells that aren't named, such as most elements' outer s, or in no orbital, as between the atoms. Most metals' empty p shells aren't projected on, so their neighbours' counts and shares take in part of that weight.", "The d shell of Sc is wide enough to take in part of the neighbours' states, so its weight in the filled states and at the Fermi level can be too high."], "values": {"filled_shells": {"Sc 3d": {"electrons_per_atom": 1.9, "centre_eV": -1.62, "lower_mark_eV": -4.3, "upper_mark_eV": -0.2}, "Pd 4d": {"electrons_per_atom": 9.3, "centre_eV": -3.99, "lower_mark_eV": -4.5, "upper_mark_eV": -3.3}, "Ga 4s": {"electrons_per_atom": 1.3, "centre_eV": -6.42, "lower_mark_eV": -7.7, "upper_mark_eV": -3.5}, "Ga 4p": {"electrons_per_atom": 2.8, "centre_eV": -2.03, "lower_mark_eV": -4.5, "upper_mark_eV": -0.6}}, "states_at_the_fermi_level_per_eV_per_atom": 0.79, "mean_states_per_eV_per_atom_in_ranges_from_the_fermi_level": {"−1.5 to 0 eV": 0.59, "−0.3 to 0 eV": 0.65, "0 to 0.3 eV": 0.81, "0 to 1.5 eV": 0.89}, "shares_at_the_fermi_level_percent": {"Sc 3d": 72, "Ga 4p": 5, "Pd 4d": 1, "the rest": 22}, "states_at_the_fermi_level_per_eV_per_atom_of_its_element": {"Sc 3d": 1.14, "Pd 4d": 0.059, "Ga 4s": 0.016, "Ga 4p": 0.39}}, "structure": {"cell": {"a": 11.255, "c": 3.365}, "sites": [["Sc", "2c", 0, 0.5, 0.5], ["Sc", "8j", 0.0653, 0.1966, 0.5], ["Mg", "4g", 0.1752, 0.6752, 0], ["Pd", "4g", 0.3693, 0.8693, 0], ["Ga", "2a", 0, 0, 0]], "relaxed_in": "r²SCAN", "starting_structure": "a calculated one from the Alexandria database"}, "ground_state": {"method": "r²SCAN", "program": "our DFT code", "energy_above_hull_meV_per_atom": 43, "magnetic_order": "none"}, "notes_on_the_results": {"notes": ["Within 1.5 eV of the Fermi level the density of states, per eV and atom and averaged over about 0.1 eV, is highest (1.31) at +1.30 eV. Within 1.5 eV of the Fermi level it is lowest (0.37) at −1.25 eV."]}, "run_times": {"this_property": ["Our DFT code, r²SCAN single point with density of states (20 atoms, 176 k-points, 720-point k-mesh for the density of states): 99 s on 16 vCPUs (Intel Xeon)."]}}